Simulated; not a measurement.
{"formula": "ZnGeP2", "space_group": "I-42d", "property": "how the gap and the moments change with volume and pressure", "method": {"name": "a calculation under pressure, starting from the crystal as relaxed in AM05", "program": "VASP 6.6.1", "run_in": "AM05", "as_run": ["VASP calculated the response to pressure, in AM05."], "in_general": "The crystal is held at 2% less and more volume, or 1% if its gap is narrow, with its shape and atoms relaxed, in the ground state's own method and magnetic order. The gap is that method's own, and not a hybrid's. No slope counts where the two sides differ widely, as when another band edge or spin state takes over. Our DFT code or VASP gives each cell's forces, stress, moments and levels. Our DFT code relaxes the atoms, and our own scripts do so for VASP, whose stress they correct for its cutoff. They also choose the cells and take differences."}, "notes": ["These calculations were built for searches that have targets. A number that is said to meet or count for no target, or not to be judged, is one that we don't rely on."], "caution": "Some of these results are doubtful; see the notes after them.", "structure": {"cell": {"a": 5.433, "c": 10.718}, "sites": [["Zn", "4a", 0, 0, 0], ["Ge", "4b", 0, 0, 0.5], ["P", "8d", 0.2524, 0.25, 0.125]], "relaxed_in": "AM05", "starting_structure": "a measured one from the Crystallography Open Database"}, "values": {"gap's_slope_with_the_logarithm_of_the_volume_in_eV": null, "gap's_slope_with_pressure_in_meV_per_GPa": null, "least_direct_gap's_slope_with_the_logarithm_of_the_volume_in_eV": null, "growth_of_the_moments_for_1%_more_volume_in_%": null, "bulk_modulus_under_hydrostatic_pressure_in_GPa": 81}, "notes_on_the_results": {"notes": ["VASP calculated the response to pressure, in AM05.", "Under pressure: with 2% less and more volume (steps of 0.02 in ln V), and the shape and atoms relaxed, the pressure changes by +1.72 and −1.51 GPa, which is a bulk modulus of 80.8 GPa. Each 1% of volume changes a by 0.34% and c by 0.32%.", "The AM05 gap changes by −31 meV when squeezed and by +18 meV when stretched. Those make no single slope, as the bottom of the conduction bands moves to another k-point when stretched. The squeezed side alone gives a dE/d ln V of 1.54 eV and the stretched side 0.92, and neither counts for a target.", "The least direct gap changes by −46 meV when squeezed and by −47 meV when stretched. Those make no single slope. The squeezed side alone gives a dE/d ln V of 2.30 eV and the stretched side −2.36, and neither counts for a target."]}, "run_times": {"this_calculation": ["The learned potential PET-OMat, finite-difference Hessian to precondition DFT's relaxation, 5 runs (8 atoms): 8 to 12 s each on 4 vCPUs (AMD EPYC), summing to 47 s.", "VASP, AM05 relaxation in a fixed cell, 5 runs (8 atoms, 245 k-points): from 31 s (1 step) to 49 s (2 steps) on 16 vCPUs (AMD EPYC), summing to 3.5 min.", "VASP, AM05 single point with band energies, 3 runs (8 atoms, 75 k-points): from 38 s (bands at 42 k-points) to 39 s (bands at 41 k-points) on 16 vCPUs (AMD EPYC), summing to 1.9 min.", "Together these used 90 vCPU-minutes."]}}